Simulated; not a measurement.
{"formula": "HfTe", "space_group": "P4/nmm", "property": "Bader charges", "method": {"name": "r²SCAN+rVV10, with Bader's analysis of the density", "program": "our DFT code", "known_error": "In our tests on over 100 crystals, our DFT code's and VASP's mean charges of an element differed by 0.01 e in the median, and by about 0.3 e at most, in perchlorates, where our DFT code's match a calculation with all the electrons."}, "notes": ["A Bader charge is not an oxidation state: in a salt it's usually smaller, and in an alloy it also counts how the atoms share the space.", "Our own script averages the atoms' charges, and gives any maximum of the density on a bond between two like atoms of a non-metal or metalloid to those atoms.", "Electrons between the atoms, as in an electride, count as an atom's unless the density has a maximum there.", "The values leave out spin–orbit coupling."], "caution": "The crystal's structure or ground state is in some doubt; see the notes after the results.", "structure": {"origin_choice": 2, "cell": {"a": 3.707, "c": 7.201}, "sites": [["Hf", "2c", 0.25, 0.25, 0.1197], ["Te", "2c", 0.25, 0.25, 0.6987]], "relaxed_in": "r²SCAN+rVV10", "starting_structure": "a calculated one from the Alexandria database"}, "values": {"mean_charges_e": {"Hf": 1.02, "Te": -1.02}, "mean_basin_volumes_Å3": {"Hf": 17.3, "Te": 32.2}}, "ground_state": {"method": "r²SCAN+rVV10", "program": "our DFT code", "energy_above_hull_meV_per_atom": 12, "magnetic_order": "none"}, "notes_on_the_results": {"notes": ["The remaining notes are on the crystal's structure and ground state.", "Only estimates put some other structures of this formula higher, so one may still be lower. They rest partly on a stored DFT result in our DFT code's r²SCAN+D4, shifted by a fit to the scale of our DFT code's r²SCAN+rVV10, and partly on a structure that a learned potential relaxed, and DFT didn't."]}, "run_times": {"this_property": ["Our DFT code, r²SCAN+rVV10 single point with Bader charges (4 atoms, 2,250 k-points): 31 s on 4 vCPUs (AMD EPYC)."]}}